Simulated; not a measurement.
{"material": "amorphous Hf₅₁La₂₉Sc₂₀ oxynitride with 50% N", "nominal_atomic_percent": {"Hf": 21.21, "La": 12.06, "N": 29.2, "O": 29.2, "Sc": 8.32}, "how_its_cells_were_made": "The learned potential PET-MAD-S 1.6 cooled 6 melts of about 99 atoms (starting temperature 4200 to 4500 K) at 93 to 99 K/ps, with its pressure corrected to DFT's, to 45% of their starting temperature, and then to 300 K in a few ps. VASP, in r²SCAN+rVV10 without spin, then relaxed each glass's atoms and volume at 0 K. Springs kept the hot anions from pairing. So fast a quench leaves more disorder than a real glass has, and the composition may really crystallise or unmix.", "cell": "Number 5 of 6. One cell's values scatter about the glass's.", "atoms_in_the_cell": {"Hf": 21, "La": 12, "N": 29, "O": 30, "Sc": 9}, "structure": {"method": "A learned potential's quench, last relaxed in r²SCAN+rVV10 by our DFT code.", "cubic_cell_side_angstrom": 11.236, "positions_angstrom": {"Hf": [[8.15, 3.5, 1.64], [2.24, 8.48, 10.26], [3.8, 11.11, 0.38], [9.87, 11.01, 7.39], [3.2, 5.37, 0.04], [0.48, 3.58, 1.17], [4.27, 8.26, 1.46], [6.3, 1.04, 1.5], [5.44, 8.15, 9.32], [1.19, 0.49, 2.07], [10.94, 9.5, 4.0], [2.2, 2.89, 8.98], [4.19, 5.6, 8.34], [6.91, 6.22, 0.21], [1.55, 5.09, 6.3], [8.28, 1.26, 4.48], [10.99, 3.4, 4.07], [0.8, 0.15, 9.97], [7.52, 1.77, 7.35], [4.75, 3.08, 6.19], [0.53, 5.92, 9.29]], "La": [[9.45, 2.78, 10.0], [9.9, 7.17, 6.4], [1.58, 0.93, 5.8], [4.13, 10.6, 3.91], [2.12, 8.63, 6.88], [7.37, 8.98, 2.54], [7.11, 9.08, 6.52], [9.78, 6.25, 2.51], [7.78, 4.52, 5.06], [9.2, 8.32, 10.02], [4.08, 0.01, 8.39], [4.59, 6.89, 5.06]], "N": [[3.45, 4.61, 1.92], [1.8, 10.17, 0.55], [8.66, 3.45, 7.72], [8.01, 1.62, 0.57], [4.73, 7.55, 7.49], [8.25, 0.03, 6.2], [9.06, 2.91, 3.46], [6.84, 2.38, 5.45], [3.49, 4.75, 6.67], [7.2, 4.32, 10.68], [10.49, 10.55, 2.34], [0.47, 4.97, 2.83], [7.19, 7.17, 9.61], [5.17, 10.14, 1.76], [5.74, 7.02, 1.85], [4.15, 9.17, 10.59], [3.31, 0.96, 2.03], [1.81, 9.85, 8.8], [3.79, 3.95, 9.76], [2.5, 6.66, 9.29], [8.55, 0.72, 8.87], [7.55, 5.19, 2.63], [1.12, 2.34, 2.95], [5.41, 0.99, 10.76], [0.77, 4.18, 8.17], [0.15, 1.29, 8.27], [0.34, 7.97, 2.88], [9.88, 4.19, 0.79], [0.09, 1.53, 0.33]], "O": [[7.91, 10.09, 0.33], [8.54, 7.37, 0.88], [9.27, 9.12, 7.75], [5.91, 4.51, 8.01], [7.31, 0.17, 3.11], [10.33, 4.91, 5.47], [0.72, 6.73, 7.31], [0.09, 9.95, 6.08], [5.33, 4.64, 4.64], [9.16, 8.47, 4.4], [3.11, 2.07, 7.41], [10.51, 10.21, 10.69], [10.3, 1.64, 5.52], [3.47, 8.23, 3.33], [5.97, 2.87, 2.16], [3.8, 2.02, 4.79], [0.24, 7.6, 10.7], [7.74, 6.47, 6.59], [9.76, 6.21, 8.8], [1.11, 3.26, 5.63], [2.64, 1.12, 10.03], [2.54, 7.19, 0.92], [5.92, 8.91, 4.62], [3.43, 10.51, 6.26], [4.89, 6.38, 10.54], [2.18, 6.56, 5.0], [1.55, 10.7, 3.87], [1.31, 4.56, 10.82], [6.2, 9.95, 8.64], [5.63, 1.91, 7.96]], "Sc": [[5.49, 4.85, 2.61], [3.19, 2.74, 2.95], [7.74, 5.41, 8.46], [10.62, 3.03, 7.08], [9.52, 0.18, 0.78], [5.67, 3.11, 9.82], [0.21, 8.98, 1.05], [7.12, 11.18, 10.09], [1.88, 6.59, 2.94]]}}, "density": {"method": "The volume that VASP's r²SCAN+rVV10 gave after the learned potential's quench.", "known_error": "It was 4% from the measured density (root mean square) in 45 oxide glasses and dense films.", "g_per_cm3": 7.85}, "thermal_conductivity": {"method": "Calculated by the harmonic theory of Allen and Feldman, in r²SCAN+rVV10 without spin, by our plane-wave PAW DFT code. That relaxed the cell's atoms again at its volume, to 0.003 eV/Å, and found its force constants by perturbation theory, at 500 eV and Γ. They were interpolated to 4×4×4 wavevectors, with the long-ranged forces of the Born charges. A mode's diffusivity sums its couplings to the others by the heat flux, and we gave that sum's delta function a Gaussian's standard deviation of 0.99 meV, which is four spacings of the lower half of the modes. The modes have Bose–Einstein statistics, and the structure is frozen at every temperature. Anharmonicity, the long free paths of sound waves, any electrons' heat and a film's interfaces are left out.", "known_error": "It usually reads low, and it failed its check on films. For about 55 bulk oxide glasses at room temperature, it gave a median 0.8 of the measured value, and 0.65 to 1.1 for eight in ten. About a quarter of those were measured as diffusivities, which we multiplied by our own heat capacities. For 19 oxide and nitride films the median was 0.8 too, but that range was 0.5 to 1.6, and it predicted the changes between one laboratory's films no better than assuming none. In–Zn and In–Ga–Zn oxides read 0.45 to 0.75, and no oxide of Hf or Zr could be checked. Other temperatures are nearly unchecked, and the cold values can be much lower still, as Si₃N₄'s was at 100 K.", "at_300_k_w_per_m_k": 0.783, "along_x_y_and_z_at_300_k_w_per_m_k": [0.78, 0.78, 0.788], "by_temperature_w_per_m_k": {"100 K": 0.404, "150 K": 0.548, "200 K": 0.655, "250 K": 0.73, "300 K": 0.783, "400 K": 0.847, "500 K": 0.882, "600 K": 0.903}}, "dielectric_response": {"method": "Perturbation theory in r²SCAN+rVV10 by our DFT code, on a shifted 2×2×2 mesh, with the ions' part from the harmonic modes at Γ. One soft mode can dominate that part in a cell.", "known_error": "These weren't themselves checked against measurements. In 356 oxide cells both constants were a median 2% above those of a method in VASP, whose static constant erred by about 25% against measured oxides. That one was 1.6 to 1.8 times too high for five of nine films with much La or Zr, and only 0.4 to 0.6 of the four highest measured constants, those of Nb₂O₅, SrTa₂O₆, LaLuO₃ and a bismuth borate.", "electronic_dielectric_constant": 5.94, "static_dielectric_constant": 31.4, "mean_born_charges_e": {"Hf": 4.59, "La": 4.26, "N": -3.36, "O": -2.77, "Sc": 3.68}}, "run_times": ["r²SCAN+rVV10 relaxation, perturbation theory with a field and Allen–Feldman sums in our DFT code (101 atoms): 866 s on 16 vCPUs (AMD EPYC)."]}